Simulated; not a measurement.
{"formula": "Pd2SbTe3", "space_group": "P-3m1", "property": "electric field gradients and quadrupole couplings", "method": {"name": "r²SCAN", "program": "our DFT code", "known_error": "In our tests on 74 crystals, 83 quadrupole couplings of various elements lay typically 10% from the measured ones, and within 25% four times in five, though small ones can be far off."}, "notes": ["The gradients are for atoms at rest. Vzz is the tensor's principal value of largest size. A coupling is the size of eQVzz/h, for the isotope's tabulated quadrupole moment Q (Stone, IAEA, INDC(NDS)-0833, 2021). A site's number counts its element's sites in the structure's order.", "Spin–orbit coupling is left out, which can move the gradients at and beside Sb and Te. In our tests it moved some heavy elements' by next to nothing, and Bi's in Bi₂Se₃ by over half."], "caution": "Some of these results are doubtful; see the notes after them.", "structure": {"cell": {"a": 8.134, "c": 5.164}, "sites": [["Pd", "1a", 0, 0, 0], ["Pd", "3e", 0.5, 0, 0], ["Sb", "2d", "1/3", "2/3", 0.2816], ["Te", "6i", 0.1716, 0.8284, 0.7393]], "relaxed_in": "r²SCAN", "starting_structure": "a calculated one from the Alexandria database"}, "values": {"sites": {"Pd1": {"Vzz_1e21_V_per_m2": null}, "Pd2": {"Vzz_1e21_V_per_m2": 1.98, "asymmetry": 0.06, "isotope": "105Pd", "quadrupole_coupling_size_MHz": 31.7, "highest_NQR_line_MHz": 9.49}, "Sb": {"Vzz_1e21_V_per_m2": 13.6, "asymmetry": 0.0, "Vzz_axis": "along c", "isotope": "121Sb", "quadrupole_coupling_size_MHz": 179, "highest_NQR_line_MHz": 53.6}, "Te": {"Vzz_1e21_V_per_m2": 7.81, "asymmetry": 0.23}}}, "ground_state": {"method": "r²SCAN", "program": "our DFT code", "energy_above_hull_meV_per_atom": 40, "magnetic_order": "none"}, "notes_on_the_results": {"notes": ["In 10²¹ V/m², Vzz comes out as +0.86 (asymmetry 0.00) at Pd1. That isn't given as a value, since it changes much with the k-points.", "By Löwdin's projections, Sb's p orbital along the axis of Vzz holds 0.97 electrons, and the two across it 1.10 each on average. These counts move charge from anions to cations, so they compare only between sites with like neighbours, and to about 0.03 electron. In our tests an imbalance of under 0.2 electron followed the gradient poorly.", "The gradient at Pd2 is what is left of large parts that cancel. In our repeats of gradients over 0.3 × 10²¹ V/m² that passed our other checks, our DFT code's and VASP's sizes differed by over a quarter at 3 of 36 sites of Pd and 12 of 55 of Pt.", "At Pd2 and Te, a coarser mesh of k-points may change the gradient by up to a quarter, or by 0.04 × 10²¹ V/m² where it is small."]}, "run_times": {"this_property": ["Our DFT code, r²SCAN single point with electric field gradients (12 atoms, 832 k-points): 14 s on 16 vCPUs (AMD EPYC).", "Our DFT code, r²SCAN single point with electric field gradients (12 atoms, 288 k-points): 23 s on 4 vCPUs (AMD EPYC).", "Our DFT code, r²SCAN single point (12 atoms, 288 k-points): 42 s on 4 vCPUs (AMD EPYC).", "Together these used 8.1 vCPU-minutes."]}}